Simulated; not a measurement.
{"formula": "Li3GdP2", "space_group": "P-3m1", "property": "phonon spectrum", "method": {"name": "harmonic phonons by finite displacements in r²SCAN", "program": "The DFT code for the forces and phonopy 4.13 for the interpolation, with our own scripts for the force constants and sums", "known_error": "In our tests of r²SCAN on magnetic insulators, mostly with a U, the highest optical frequency at Γ, without any longitudinal shift, was typically 1% from the measured one and at worst 35% (17 crystals), and the entropy, which lacks the spins' part, up to 22% too low (4)."}, "notes": ["The force constants are from frozen waves at 4 distinct wavevectors, on a superlattice that is at least 8 Å across.", "The LO–TO splitting is from Born charges and ε∞ found by perturbation theory with PBEsol, on the crystal as relaxed in PBEsol, so the longitudinal modes and the highest frequency are less sure than the rest.", "The optical frequencies at Γ are without the shift of the longitudinal modes.", "On a superlattice under 10 Å across the displacements may be off by 5% or more, since it has few of the long waves on which they rest.", "The sums over the modes are given whether or not the crystal survives to each temperature, and leave out anharmonicity, thermal expansion and the spins' part.", "An instability between the calculated wavevectors could be missed, as could a weak one to a uniform strain.", "The Debye temperature is that of a Debye spectrum with the same mean frequency, and can lie far from the usual one, which rests on the sound waves.", "The dispersion's lines are in the reciprocal axes of the conventional cell, and run from Γ up to the wave that doubles the primitive cell. A point with * is interpolated, which is least sure for the lowest branches, and can make a real mode imaginary. At ζ = 0 the longitudinal modes have their shift for that direction. On a superlattice under 10 Å across, a low mode with * can be off by half or more, as one was in our test of HfVGe.", "The remaining notes are on the crystal's structure and ground state.", "r²SCAN can choose the wrong magnetic order, or give one to a crystal that really has none."], "caution": "The crystal's structure or ground state is in some doubt; see the notes after the results.", "values": {"has_imaginary_modes": false, "highest_frequency_cm-1": 487, "optical_frequencies_at_gamma_cm-1": [135, 135, 170, 200, 200, 249, 249, 279, 302, 345, 351, 448, 448, 472, 472], "highest_longitudinal_frequency_at_gamma_cm-1": 477, "frequencies_at_zone_boundary_cm-1": {"A": [60, 60, 108, 143, 143, 181, 181, 206, 260, 260, 285, 298, 350, 410, 446, 446, 473, 473], "M": [88, 90, 122, 152, 178, 198, 214, 220, 262, 268, 273, 283, 344, 380, 431, 446, 480, 481], "L": [88, 102, 112, 160, 167, 186, 194, 227, 265, 268, 274, 294, 344, 383, 431, 454, 479, 480]}, "dispersion_cm-1": {"(ζ, 0, 0)": {"ζ = 0": [0, 0, 0, 135, 153, 170, 200, 200, 249, 279, 302, 316, 345, 351, 448, 448, 472, 477], "ζ = 1/8*": [41, 43, 66, 139, 161, 173, 193, 216, 255, 271, 292, 301, 347, 359, 445, 452, 474, 474], "ζ = 1/4*": [71, 72, 101, 149, 181, 184, 190, 244, 249, 261, 272, 287, 344, 373, 438, 455, 473, 477], "ζ = 3/8*": [85, 87, 117, 153, 183, 191, 212, 225, 260, 262, 274, 280, 344, 379, 433, 449, 478, 480], "ζ = 1/2": [88, 90, 122, 152, 178, 198, 214, 220, 262, 268, 273, 283, 344, 380, 431, 446, 480, 481]}, "(ζ, ζ, 0)": {"ζ = 0": [0, 0, 0, 135, 153, 170, 200, 200, 249, 279, 302, 316, 345, 351, 448, 448, 472, 477], "ζ = 1/6*": [75, 80, 105, 163, 178, 179, 208, 238, 249, 260, 277, 278, 345, 370, 449, 449, 467, 481], "ζ = 1/4*": [88, 96, 115, 174, 177, 184, 227, 229, 255, 266, 276, 276, 346, 359, 446, 452, 470, 482], "ζ = 1/3*": [90, 110, 110, 168, 178, 178, 247, 247, 259, 263, 263, 276, 348, 348, 447, 456, 476, 476], "ζ = 1/2": [88, 90, 122, 152, 178, 198, 214, 220, 262, 268, 273, 283, 344, 380, 431, 446, 480, 481]}, "(0, 0, ζ)": {"ζ = 0": [0, 0, 0, 135, 135, 200, 200, 230, 249, 249, 279, 303, 345, 395, 448, 448, 472, 472], "ζ = 1/8*": [22, 22, 37, 136, 136, 198, 198, 228, 251, 251, 278, 303, 346, 397, 447, 447, 472, 472], "ζ = 1/4*": [42, 42, 71, 138, 138, 191, 191, 222, 255, 255, 279, 302, 347, 403, 447, 447, 472, 472], "ζ = 3/8*": [55, 55, 97, 142, 142, 184, 184, 211, 258, 258, 282, 300, 349, 408, 446, 446, 473, 473], "ζ = 1/2": [60, 60, 108, 143, 143, 181, 181, 206, 260, 260, 285, 298, 350, 410, 446, 446, 473, 473]}}, "density_of_states": {"bin_width_cm-1": 25, "percent_of_modes": [0, 0, 2, 9, 5, 1, 6, 11, 5, 6, 14, 7, 0, 4, 5, 2, 0, 8, 7, 7]}, "mean_frequency_cm-1": 271, "mean_frequency_by_element_cm-1": {"Li": 352, "Gd": 103, "P": 234}, "debye_temperature_of_the_mean_frequency_K": 520, "widest_gap_cm-1": 28, "branch_groups": [{"branches": 3, "range_cm-1": [0, 122], "kinetic_energy_percent": {"Gd": 91}}, {"branches": 9, "range_cm-1": [135, 316], "kinetic_energy_percent": {"P": 61, "Li": 36}}, {"branches": 2, "range_cm-1": [344, 410], "kinetic_energy_percent": {"Li": 92}}, {"branches": 2, "range_cm-1": [431, 456], "kinetic_energy_percent": {"Li": 93}}, {"branches": 2, "range_cm-1": [467, 487], "kinetic_energy_percent": {"Li": 97}}], "zero_point_energy_meV_per_atom": 50.4, "vibrational_free_energy_meV_per_atom": {"50 K": 50, "100 K": 48, "200 K": 37, "298 K": 17, "600 K": -85, "1000 K": -276}, "vibrational_entropy_J_per_K_mol_atoms": {"50 K": 1.5, "100 K": 5.9, "200 K": 15.7, "298 K": 23.6, "600 K": 39.6, "1000 K": 52.0}, "isochoric_heat_capacity_J_per_K_mol_atoms": {"50 K": 3.5, "100 K": 10.0, "200 K": 18.0, "298 K": 21.3, "600 K": 23.9, "1000 K": 24.6}, "isochoric_specific_heat_at_298_K_J_per_g_K": 0.531, "mean_on_site_force_constant_N_per_m": {"Li": 56, "Gd": 115, "P": 108}, "rms_displacement_along_one_axis_at_298_K_Å": {"Li": 0.125, "Gd": 0.076, "P": 0.08}, "rms_displacement_along_one_axis_at_0_K_Å": {"Li": 0.089, "Gd": 0.034, "P": 0.051}, "rms_displacement_by_axis_at_298_K_Å": {"Li": {"c": 0.13, "perpendicular to c": 0.122}, "Gd": {"c": 0.075, "perpendicular to c": 0.077}, "P": {"c": 0.083, "perpendicular to c": 0.079}}}, "structure": {"cell": {"a": 4.127, "c": 6.664}, "sites": [["Li", "1a", 0, 0, 0], ["Li", "2d", "1/3", "2/3", 0.1445], ["Gd", "1b", 0, 0, 0.5], ["P", "2d", "1/3", "2/3", 0.7541]], "relaxed_in": "r²SCAN", "starting_structure": "a calculated one, made by putting other elements into a structure from the Materials Project or the Crystallography Open Database and relaxing it with the learned potential PET-OMat"}, "ground_state": {"method": "r²SCAN", "program": "dft", "energy_above_hull_meV_per_atom": 0, "magnetic_order": "antiferromagnetic", "kind_of_order_is_decided_in_this_method": false}, "notes_on_the_results": {"notes": ["The zone's boundary is listed only where a wave doubles the cell. The softest mode there has 89% of its kinetic energy on Gd, and moves the atoms mostly perpendicular to c. Gd moves furthest.", "The forces are those of its calculated antiferromagnetic order at 0 K.", "The remaining notes are on the crystal's structure and ground state.", "The magnetic order is undecided, since the lowest states are too close to rank with confidence.", "The gap depends on the order: in r²SCAN and on the same k-points, another state, with a net moment of 7.0 μB per formula unit, has a gap that is 0.32 eV narrower.", "At its size, the gap in r²SCAN is typically 20 to 40% too narrow, by our tests, and can be under half the real one."]}, "run_times": {"this_property": ["r²SCAN single point, 26 runs (spin-polarised): from 15 s (12 atoms, 400 k-points) to 1.7 min (24 atoms, 200 k-points) on 16 vCPUs, summing to 23 min.", "PBEsol single point, 3 runs (12 atoms, spin-polarised): from 7 s (72 k-points) to 16 s (288 k-points) on 4 vCPUs (Intel Xeon), summing to 38 s.", "PBEsol relaxation (12 atoms, 144 k-points, spin-polarised, 7 steps): 7 s on 16 vCPUs (Intel Xeon).", "PBEsol single point with band energies (12 atoms, 225 k-points, bands at 96 k-points, spin-polarised): 8 s on 16 vCPUs (Intel Xeon).", "PBEsol single point with band energies (12 atoms, 225 k-points, bands at 27 k-points, spin-polarised): 13 s on 4 vCPUs (Intel Xeon).", "PBEsol DFPT permittivity and Born charges with their ground state (12 atoms, 144 k-points, 768-point k-mesh for the density and further k-points of its own for the field's response, spin-polarised): 2.0 min on 16 vCPUs (Intel Xeon).", "phonopy, phonon spectrum and thermal properties from given force constants (6 atoms): 2 s on 4 vCPUs (Intel Xeon).", "phonopy, phonon density of states from given force constants (6 atoms): 2 s on 4 vCPUs (Intel Xeon).", "phonopy, phonon dispersion from given force constants (6 atoms): 2 s on 4 vCPUs (Intel Xeon).", "Together these used 6.9 vCPU-hours."]}}